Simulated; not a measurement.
{"formula": "CdReO4Br", "space_group": "C2/m", "property": "refractive index and optical absorption", "method": {"name": "r²SCAN by independent particles, moved to HSE06's gap, without excitons, local fields, phonons or spin–orbit coupling", "program": "dft", "known_error": "In our tests on 54 crystals with direct gaps over 1.2 eV, it missed the refractive index measured below the gap by 3% on average, while Abbe numbers were about a quarter too high, and absorption near the edge was often only half the measured."}, "notes": ["If p, d or f levels of Re form a band edge, spin–orbit coupling mixes them, which can brighten a weak or forbidden transition, though not one that parity forbids, and can shrink the spread between polarisations.", "The onsets share the error of HSE06's gap. In our tests on 25 oxides of early transition metals to which it gave 2 to 4 eV, HSE06 missed the measured gap, mostly an edge of absorption, by 0.4 eV on average, and was usually too wide.", "Coordinates of k are in the reciprocal axes of the conventional cell.", "The remaining notes are on the crystal's structure and ground state.", "The gap in r²SCAN is typically 20 to 30% too narrow, by our tests."], "caution": "Some of these results are doubtful; see the notes after them.", "structure": {"cell": {"a": 9.424, "b": 7.355, "c": 9.761, "beta": 117.16}, "sites": [["Cd", "4i", 0.0402, 0, 0.2021], ["Re", "4i", 0.2942, 0, 0.6553], ["O", "4i", 0.122, 0, 0.6768], ["O", "4i", 0.2431, 0, 0.4611], ["O", "8j", 0.0933, 0.3093, 0.2601], ["Br", "4i", 0.2258, 0, 0.0638]], "relaxed_in": "r²SCAN", "starting_structure": "a calculated one from the Alexandria database"}, "values": {"refractive_index_at_long_wavelengths": 1.86, "electronic_permittivity": 3.45, "refractive_index_at_589_nm": 1.91, "refractive_index_at_589_nm_by_polarisation": {"along b": 1.87, "at 29° from c": 1.92, "at 56° from a": 1.93}, "birefringence_at_long_wavelengths": 0.055, "birefringence_at_589_nm": 0.061, "abbe_number": 24, "onset_of_direct_absorption_at_1_per_μm_eV": 4.01, "onset_above_band_gap_eV": 0.36, "onset_of_direct_absorption_at_10_per_μm_eV": 5.14, "direct_absorption_at_589_nm_per_μm": 0, "efficiency_of_an_ideal_solar_cell_0.5_μm_thick_by_direct_absorption_percent": 0.2}, "ground_state": {"method": "r²SCAN", "program": "dft", "energy_above_hull_meV_per_atom": 10, "magnetic_order": "none"}, "notes_on_the_results": {"notes": ["Every transition is moved up by 0.80 eV, which makes the least direct gap 3.68 eV, as in HSE06. The band gap in HSE06 is 3.65 eV, and without phonons nothing is absorbed between the two.", "The transition across r²SCAN's least direct gap, at a point near k = (0.85, 0, −0.61), is forbidden or nearly so: its Kane energy 2|p|²/m is under 0.01 eV. The first transition at that point whose mean Kane energy is 1 eV or more lies 2.46 eV higher.", "Direct absorption that is under 1 per μm, but can still matter in a thick piece, begins at the least direct gap of 3.68 eV.", "Some polarisation reaches 1 per μm at 3.78 eV, and at 4.03 eV all of them do, a spread of 0.25 eV. The first polarisation lies along b and the last at 4° from c, 90° apart. In between, the strongest absorption falls back to 1.0 per μm, at 3.96 eV.", "Up to 11 eV, the mean ε₂, smoothed by 0.1 eV, has 5 peaks, of which the lowest in energy and the most prominent are 6.1 at 6.1 eV, 4.8 at 8.2 eV, 3.5 at 9.2 eV and 4.1 at 10.4 eV.", "Spin–orbit coupling, which is left out, narrows the least direct gap by 0.05 eV, and may move the onsets by as much."]}, "run_times": {"this_property": ["HSE06 single point with band energies (14 atoms, 45 k-points, bands at 7 k-points): 51 s on 16 vCPUs (Intel Xeon).", "r²SCAN single point with independent-particle optics (14 atoms, 63 k-points, 134 bands, k·p interpolation between the k-points): 1.9 min on 4 vCPUs (Intel Xeon).", "r²SCAN single point with independent-particle optics (14 atoms, 63 k-points, 1 k-point for the optics, 37 empty bands): 35 s on 4 vCPUs (Intel Xeon).", "Together these used 24 vCPU-minutes."]}}